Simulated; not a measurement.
{"formula": "Sr2In2O5", "space_group": "C2/m", "property": "point defect", "of": {"defect": "In on Sr's site"}, "method": {"name": "r²SCAN supercell at one k-point, searched from several starting structures in PBEsol, relaxed in VASP, given its energies by single points in our DFT code, corrected for its size, and set against HSE06's band edges", "program": "VASP 6.6.1 for the supercells' structures, with our DFT code for their energies, our DFT code for the band edges and the permittivity, and pydefect 0.10.1 for the correction", "known_error": "This sort of defect wasn't checked systematically, but donors' levels deeper than 0.1 eV were 0.4 eV from measured ones on average, and anion vacancies' 0.6 eV; formation energies were 0.5 eV off for Schottky and Frenkel pairs, nearly all in halides, and a like calculation of neutral oxygen vacancies was 0.8 eV off. All those tests but the oxygen vacancies' had VASP's energies for the supercells, and not our DFT code's. The cells weren't relaxed again in our DFT code, which would usually change the energies only slightly."}, "notes": ["Charges from +1 to −1 were calculated, in a supercell of 72 atoms whose images lie 10.6 Å apart. There, at one mean-value k-point, away from Γ, VASP relaxed eleven defect structures with PBEsol, and then, with r²SCAN, the best at each charge that the defect held. A relaxation stops, often at its first step in the second functional, once it is predicted to gain under 4 meV more in the first or 8 meV in the second, and that gain is counted. One that runs out of steps may have up to 50 meV left. The size correction (after Kumagai and Oba) uses a static permittivity of 10.8 to 18.6 by axis.", "The remaining notes are on the crystal's structure and ground state.", "The gap of an oxide of Zn, Cd, In or tetravalent Sn in r²SCAN is often half the real one."], "caution": "Some of these results are doubtful; see the notes after them.", "structure": {"cell": {"a": 11.621, "b": 4.124, "c": 6.694, "beta": 123.84}, "sites": [["Sr", "4i", 0.3756, 0, 0.7252], ["In", "4i", 0.1117, 0, 0.8079], ["O", "2a", 0, 0, 0], ["O", "4i", 0.122, 0, 0.4998], ["O", "4i", 0.3497, 0, 0.0836]], "relaxed_in": "r²SCAN", "starting_structure": "a calculated one from the Alexandria database"}, "values": {"host_band_gap_eV": 3.03, "stable_charges": [1, 0], "further_charges_may_be_stable": true, "transition_levels": [{"charges": "+1/0", "above_valence_band_eV": null, "below_conduction_band_eV": null}], "formation_energy_with_fermi_level_at_valence_band_top_eV": {"+1": -1.62, "0": null, "-1": 4.65}, "formation_energy_with_fermi_level_in_mid_gap_eV": -0.11, "growth_for_these_energies": {"favours_the_defect": "most", "chemical_potentials_from_elements_at_0_K_eV": {"In": 0.0, "Sr": -2.7}, "in_equilibrium_with": ["the phases into which the crystal would decompose, in its place", "elemental In", "solid SrO from the Materials Project", "solid SrIn₂O₄ from the Materials Project"]}, "opposite_growth": {"chemical_potentials_from_elements_at_0_K_eV": {"In": -3.22, "Sr": -4.85}, "in_equilibrium_with": ["the phases into which the crystal would decompose, in its place", "O₂ gas at 1000 K and 1 bar", "solid SrO from the Materials Project", "solid SrIn₂O₄ from the Materials Project"], "adds_to_formation_energy_eV": 1.07}, "unpaired_electrons": {"+1": 0, "0": 1}}, "ground_state": {"method": "r²SCAN", "program": "our DFT code", "energy_above_hull_meV_per_atom": 87, "magnetic_order": "none"}, "notes_on_the_results": {"notes": ["Aligned by the mean electrostatic potential, HSE06's valence-band top lies 0.64 eV below r²SCAN's, and its conduction-band bottom 0.17 eV above r²SCAN's, whose gap is 2.22 eV with the supercell's settings. Unless it is said below, a deep level stays put while those edges move, so its depth changes by that edge's shift.", "The formation energies and levels are from single points in our DFT code with r²SCAN, at the same k-point, on the structures that VASP relaxed: the perfect cell's and the defect's at charges of +1 and −1, and also as the trapped electron distorts it. The elements' energies are our DFT code's too, as the chemical potentials are. The structures, the spins and the orbitals that decide which states count are VASP's. So are r²SCAN's own gap and band edges above.", "It isn't known whether the defect can turn negative.", "At a charge of +1, it has 7 O at 2.10 to 2.57 Å, where Sr had 7 O at 2.45 to 2.70 Å. At a charge of 0 the defect has the localised electron. 36% of its orbital is on one In, with 36% in all on five O nearby. The In's 7 bonds to O, of 2.10 to 2.57 Å, change by between −0.13 and +0.31 Å.", "At a charge of −1 it or the atoms near it can rearrange, but the best such structure that was found misses being stable by 0.32 eV where it comes nearest: it has 7 O at 2.44 to 2.97 Å, where Sr had 7 O at 2.45 to 2.70 Å.", "These energies put the crystal 87 meV per atom above its competing phases of other formulas, so it is taken as level with them, which narrows the chemical potentials' range or fixes them.", "These further numbers aren't settled. The distortion that traps the electron costs 1.17 eV, so that its light would peak at 1.75 eV.", "At a charge of 0 the electron is loosely trapped. In our tests such ones came out up to 1.1 eV deeper than in HSE06, so that charge's energy and levels aren't settled.", "These numbers aren't settled, and are only for information. With the Fermi level at the valence-band top, the formation energy came out at 1.30 eV at a charge of 0. A localised carrier's energy is from an orbital of the distorted cell without it, and moves with its band edge from r²SCAN to HSE06. Counted from the valence-band top, the runs put the level (+1/0) at 2.92 eV.", "O₂ is taken as no richer than at 1000 K and 1 bar, and all else is at 0 K. With the Fermi level less than 1.62 eV above the valence-band top its energy is below zero, so it would form until it had pushed the Fermi level back. No growth is in equilibrium with so unstable a crystal. Its own atoms' chemical potentials are on average 0.09 eV higher than those that are used, and one element's may be many times that, which would shift the formation energies, but not the levels.", "Only the nearest neighbours are listed, so longer bonds may be left out. HSE06 often makes so wide a gap too narrow, by a few tenths of an eV or, in the widest, by over 2 eV, so levels may lie further from one edge or both than is given, and one just inside the true gap may be missed. The edges' error also passes into the formation energies of charged states, and of those with a shallow or localised carrier.", "The remaining notes are on the crystal's structure and ground state.", "Another structure of this formula, a measured one (COD 2002271) in space group Ima2, lies 41 meV per atom below the crystal."]}, "run_times": {"this_property": ["Our DFT code, r²SCAN single point (9 atoms, 72 k-points): 4 s on 4 vCPUs (AMD EPYC).", "Our DFT code, HSE06 single point with band energies (9 atoms, 72 k-points, bands at 3 k-points): 80 s on 16 vCPUs (Intel Xeon).", "Our DFT code, r²SCAN single point with band energies (9 atoms, 135 k-points, bands at 4 k-points): 4 s on 4 vCPUs (AMD EPYC).", "Our DFT code, r²SCAN DFPT Γ-point phonons, permittivity and Born charges with their ground state (9 atoms, 120 k-points, further k-points of its own for the field's response): 32 s on 16 vCPUs (AMD EPYC).", "pydefect, finite-size charge corrections, 14 runs: 2 to 3 s each on 4 vCPUs (AMD EPYC), summing to 29 s.", "Our DFT code, r²SCAN single point, 4 runs (72 atoms, 1 k-point): from 29 s to 91 s (charged cell) on 4 vCPUs (Intel Xeon), summing to 4.8 min.", "Our DFT code, r²SCAN single point with band energies (9 atoms, 135 k-points, bands at 18 k-points): 9 s on 4 vCPUs (Intel Xeon).", "Its runs, timed or not, include those on the perfect crystal, and any on an element, but not those behind its hull of competing phases."]}}